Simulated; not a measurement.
{"formula": "CdAlRhO4", "space_group": "P4_122", "property": "relaxed structure and formation energy", "method": {"name": "r²SCAN", "program": "dft", "known_error": "On oxides and halides in our tests, it missed measured formation enthalpies by 0.07 eV per atom and volumes by 1% on average. Its competing phases and elements may have used any of our builds. Put on one zero, their energies agreed within 0.13 meV per atom in nine of ten, but about one magnetic run in fifty ended in another state."}, "notes": ["A learned potential took the relaxation's first steps, and DFT finished it. No distortion of lower symmetry was looked for, except any that an order of spins or orbitals brings, so the crystal may be unstable against one.", "The hull is built from a list of measured and predicted phases of these elements, in the same method. Most of those were relaxed by a learned potential and then loosely by DFT, which in a few left the potential's cell as it was.", "In our tests the cohesive energies of 22 transition metals missed by 0.4 eV per atom on average, and a compound carries its elements' errors in proportion.", "A label such as O1 counts that element's sites, in the structure's order.", "The formation energy is relative to hcp Cd, fcc Al, fcc Rh and O₂ molecules.", "Our list of phases has no other structure of this formula, so none was compared.", "The gap of an oxide of Zn, Cd, In or tetravalent Sn in r²SCAN is often half the real one."], "structure": {"cell": {"a": 6.059, "c": 8.548}, "sites": [["Cd", "4c", 0.2623, 0.2623, 0.375], ["Al", "4a", 0, 0.2315, 0], ["Rh", "4b", 0.5, 0.2311, 0], ["O", "8d", 0.0202, 0.2322, 0.775], ["O", "8d", 0.2341, 0.4427, 0.9871]], "relaxed_in": "r²SCAN", "before_relaxation": {"source": "a calculated one from the Open Quantum Materials Database", "space_group": "P4_122", "cell": {"a": 6.077, "c": 8.545}, "sites": [["Cd", "4c", 0.2637, 0.2637, 0.375], ["Al", "4a", 0, 0.2302, 0], ["Rh", "4b", 0.5, 0.2297, 0], ["O", "8d", 0.0189, 0.2311, 0.775], ["O", "8d", 0.2334, 0.441, 0.9879]]}}, "values": {"formation_energy_eV_per_atom": -1.902, "energy_above_hull_meV_per_atom": 0, "cohesive_energy_eV_per_atom": 4.97, "band_gap_eV": 1.98, "gap_is_direct": false, "least_direct_gap_eV": 2.0, "density_g_per_cm3": 6.48, "volume_Å3_per_atom": 11.21, "magnetic_order": "none", "dimensions_of_bonding": 3, "is_polar": false, "nearest_neighbours_Å": {"Al–O": 1.91, "Rh–O": 2.06, "Cd–O": 2.15}, "neighbours": {"Cd": "4 O at 2.15 Å [CdO₄ tetrahedron, angles 103 to 116°]", "Al": "6 O (4 at 1.91 and 2 at 1.93 Å) [AlO₆ octahedron, angles 81 to 99°]", "Rh": "6 O (4 at 2.06 and 2 at 2.08 Å) [RhO₆ octahedron, angles 76 to 104°]", "O1": "2 Al at 1.91 and 1.93 Å, 1 Rh at 2.08 Å and 1 Cd at 2.15 Å", "O2": "1 Al at 1.91 Å, 2 Rh at 2.06 Å and 1 Cd at 2.15 Å"}, "shortest_distances_of_other_pairs_Å": {"Al–Al": 2.92, "Al–Rh": 3.03, "Rh–Rh": 3.14, "Cd–Rh": 3.49, "Cd–Al": 3.55, "Cd–Cd": 3.59}, "lowest_mixture_of_other_formulas": [{"formula": "CdRh2O4", "space_group": "Fd-3m", "share_of_atoms": 0.5, "formation_energy_eV_per_atom": -1.05, "structure_is_from": "the Materials Project"}, {"formula": "Al2O3", "space_group": "R-3c", "share_of_atoms": 0.357, "formation_energy_eV_per_atom": -3.308, "structure_is_from": "the Materials Project"}, {"formula": "CdO", "space_group": "Fm-3m", "share_of_atoms": 0.143, "formation_energy_eV_per_atom": -1.257, "structure_is_from": "the Materials Project"}], "energy_above_that_mixture_meV_per_atom": -16}, "notes_on_the_results": {"notes": ["Through its 4 O, Cd shares corners with 6 Al and 6 Rh. Through its 6 O, Al shares edges with 2 Al and 4 Rh, and corners with 6 Cd. Through its 6 O, Rh shares edges with 4 Al and 2 Rh, and corners with 6 Cd.", "The relaxed crystal is itself among the listed phases, one from OQMD.", "No moments survive from a start with parallel spins.", "The band gap is indirect, from M to Γ. The least direct gap lies at Γ."]}, "run_times": {"relaxation_and_ground_state": ["The learned potential PET-MAD, first guess at the structure, which DFT may not use (28 atoms): 20 s on 4 vCPUs (AMD EPYC).", "r²SCAN single point, 2 runs (28 atoms): 31 s (36 k-points, spin-polarised) and 51 s (108 k-points) on 4 vCPUs (Intel Xeon).", "r²SCAN relaxation (28 atoms, 36 k-points, 5 steps): 9 s on 16 vCPUs (Intel Xeon).", "r²SCAN single point with band energies, 2 runs (28 atoms, 36 k-points): 11 s (bands at 64 k-points) and 11 s (bands at 22 k-points) on 16 vCPUs.", "r²SCAN single point with band energies (28 atoms, 36 k-points, bands at 12 k-points): 14 s on 4 vCPUs (AMD EPYC).", "Together these used 16 vCPU-minutes."]}}